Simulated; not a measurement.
{"formula": "La5Ge3", "space_group": "P6_3/mcm", "property": "relaxed structure and ground state", "method": {"name": "PBE0", "program": "dft", "in_general": "The crystal is relaxed with density functional theory in a plane-wave PAW code, using PBE0, a hybrid functional with a quarter of exact exchange, with spin. DFT starts from a learned potential's guess (PET-MAD or PET-OMat) where that lies near the starting structure, and from the starting structure too where the guess goes far. A few collinear magnetic orders are tried wherever a moment survives, and the relaxation keeps the starting symmetry unless such an order lowers it. All this is at 0 K, for perfectly ordered crystals, without zero-point energy, spin–orbit coupling, a Hubbard U or long-range dispersion forces. Here r²SCAN relaxes each crystal first and searches its magnetic orders. PBE0 then relaxes it again on a coarser k-mesh, and its energy is corrected to the usual mesh by the change that r²SCAN shows between the two. In HSE06, where we tested it, that leaves an error of about 2 meV per atom in an insulator, and up to 20 in a metal. Where both functionals give a crystal no moments and a gap of over 0.15 eV, and r²SCAN shows that the coarser mesh displaces its structure, that is corrected in the same way."}, "notes": ["PBE0 began from r²SCAN's result, and ran on a coarser k-mesh. Its energy is corrected to the usual mesh by the change that r²SCAN shows between the two, which in a metal leaves it uncertain by 5 to 20 meV per atom."], "values": {"volume_Å3_per_atom": 30.75, "density_g_per_cm3": 6.16, "formation_energy_eV_per_atom": -0.852, "band_gap_eV": 0.0, "magnetic_order": "ferromagnetic", "net_spin_moment_μB_per_formula_unit": 0.89, "largest_atomic_spin_moment_μB": 0.11}, "structure": {"cell": {"a": 9.019, "c": 6.985}, "sites": [["La", "4d", "1/3", "2/3", 0], ["La", "6g", 0.2449, 0, 0.25], ["Ge", "6g", 0.6057, 0, 0.25]], "relaxed_in": "PBE0", "starting_structure": "a calculated one from the Materials Project", "before_relaxation": {"space_group": "P6_3/mcm", "cell": {"a": 9.016, "c": 6.963}, "sites": [["La", "4d", "1/3", "2/3", 0], ["La", "6g", 0.2494, 0, 0.25], ["Ge", "6g", 0.6082, 0, 0.25]]}}, "notes_on_the_results": {"notes": ["Relaxed La₅Ge₃: space group P6_3/mcm, 16 atoms in the primitive cell, 30.75 Å³ per atom, 6.16 g/cm³", "Neighbours: La1 has 6 Ge at 3.28 Å and 8 La (2 at 3.49 and 6 at 3.89 Å). La2 has 5 Ge (2 at 3.11, 1 at 3.25 and 2 at 3.74 Å) and 6 La (2 at 3.83 and 4 at 3.89 Å). Ge has 9 La (7 at 3.11 to 3.28 and 2 at 3.74 Å). The shortest Ge–Ge distance is 3.98 Å.", "Formation energy: −0.852 eV per atom, from double hcp La (space group P6_3/mmc) and Ge (space group Fd-3m).", "Magnetism: undecided, since a rougher run with opposed spins, which are slight within the atomic spheres, ended near or below parallel spins and wasn't followed up. The results here are for the lowest of the other states, which is ferromagnetic, with a net moment of 0.89 μB per formula unit (μ₀M = 0.042 T). That doubt is from r²SCAN's search. The moments within atomic spheres, whose radii are about 0.4 of each atom's shortest bond and so grow with it, are La1 0.11, La2 0.06 μB. This order is the lowest that a search in r²SCAN found from 13 collinear starts.", "r²SCAN had relaxed the crystal to 30.68 Å³ per atom.", "Band gap (PBE0): none, so it is a metal."]}, "run_times": {"this_calculation": ["r²SCAN single point, 15 runs: from 12 s (16 atoms, 36 k-points) to 2.6 min (32 atoms, 40 k-points, spin-polarised, light settings) on 4 vCPUs, summing to 20 min.", "r²SCAN single point, 5 runs: from 20 s to 2.2 min (both of those: 32 atoms, 48 k-points, spin-polarised, light settings) on 16 vCPUs, summing to 5.0 min.", "r²SCAN relaxation (16 atoms, 150 k-points, spin-polarised, 5 steps): 2.5 min on 16 vCPUs (AMD EPYC).", "r²SCAN relaxation (16 atoms, 96 k-points, 5 steps): 34 s on 4 vCPUs (AMD EPYC 9R45).", "PBE0 single point, 2 runs (16 atoms, 36 k-points): 3.7 min and 11 min (spin-polarised) on 16 vCPUs (AMD EPYC).", "PBE0 relaxation, 2 runs (16 atoms, 36 k-points): 7.9 min (4 steps) and 24 min (spin-polarised, 6 steps) on 16 vCPUs (AMD EPYC).", "r²SCAN single point (16 atoms, 36 k-points, spin-polarised): 49 s on 4 vCPUs (AMD EPYC).", "Together these used 16 vCPU-hours."]}}